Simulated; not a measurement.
{"formula": "BaPb", "space_group": "Cmcm", "property": "surface energy and work function", "of": {"face": "(0 1 0)", "termination": "Ba, with Pb at 0.69 Å beneath it as cut"}, "method": {"name": "r²SCAN on a slab", "program": "dft", "known_error": "In our r²SCAN tests, work functions were 0.2 eV too low on average and up to 0.7 (37 faces of 16 crystals), and five elements' mean surface energies within 21% of measurement; compounds' are untested."}, "notes": ["The surface stress is rough: in our test on one face of a metal, it went from 0.8 to 1.9 N/m with the mesh and the thickness.", "The cut breaks 7.6 Ba–Pb (3.70 Å) bonds per nm², for the two new faces together.", "The slab is bare and stoichiometric. A learned potential (PET-OMat) chose its cut and starting positions, from which r²SCAN relaxed it. A reconstruction may have been missed, and no other thickness was tried.", "The values leave out spin–orbit coupling."], "caution": "Some of these results are doubtful; see the notes after them.", "structure": {"cell": {"a": 5.388, "b": 12.736, "c": 4.867}, "sites": [["Ba", "4c", 0, 0.1318, 0.25], ["Pb", "4c", 0, 0.422, 0.25]], "relaxed_in": "r²SCAN", "starting_structure": "a calculated one from the Materials Project", "slab": {"atoms": 8, "thickness_A": 12.7, "surface_cell": {"a": 4.87, "b": 5.39, "gamma": 90.0}}}, "values": {"surface_energy_J_per_m2": 0.28, "work_function_eV": 1.92, "tensile_surface_stress_averaged_over_directions_N_per_m": 0.4, "outer_atoms_move_out_from_slab_middle_A": {"Ba": -0.08}}, "ground_state": {"method": "r²SCAN", "program": "dft", "energy_above_hull_meV_per_atom": 0, "magnetic_order": "none"}, "notes_on_the_results": {"notes": ["The atoms of so soft a crystal can stay where the learned potential left them, with forces under the limit, so the outer atoms' moves are unsure."]}, "run_times": {"this_property": ["The learned potential PET-OMat, first guess at the structure, which DFT may not use (4 atoms): 11 s on 4 vCPUs (Intel Xeon).", "The learned potential PET-OMat, screening and relaxations of candidate slabs, 3 runs (at most 112 atoms): from 22 s (1 face) to 67 s (13 faces) on 16 vCPUs, summing to 1.9 min.", "r²SCAN relaxation in a fixed cell (8 atoms, 56 k-points, cell with vacuum, 4 steps): 34 s on 4 vCPUs (Intel Xeon 6975P-C).", "r²SCAN relaxation in a fixed cell, 3 runs (cell with vacuum): from 20 s (12 atoms, 49 k-points, 4 steps) to 37 s (24 atoms, 24 k-points, 5 steps) on 16 vCPUs, summing to 92 s.", "r²SCAN single point, 4 runs: from 16 s (4 atoms, 1,452 k-points) to 84 s (4 atoms, 1,344 k-points) on 4 vCPUs, summing to 2.7 min.", "r²SCAN single point, 4 runs: from 18 s (12 atoms, 121 k-points, cell with vacuum) to 55 s (24 atoms, 48 k-points, cell with vacuum) on 16 vCPUs, summing to 2.1 min.", "r²SCAN single point with band energies (24 atoms, 48 k-points, bands at 17 k-points, cell with vacuum): 2.8 min on 16 vCPUs (Intel Xeon).", "Together these used 2.5 vCPU-hours.", "These runs were for 4 cuts of its faces together."]}}